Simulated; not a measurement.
{"material": "Ni₂Ge on diamond(001)", "family": "contacts to diamond", "design": {"semiconductor": "diamond", "face": "(001)", "contact": "Ni2Ge", "termination": null}, "name": "Ni₂Ge on diamond(001)", "semiconductor": "diamond", "semiconductor_face": "(001)", "contact": "Ni2Ge", "contact_structure": "Co₂Si type", "contact_space_group": "Pnma", "spin": "none, so any magnetic order is left out", "terminating_element": null, "segregated_element": null, "method": "Periodic cells of alternating semiconductor and contact, each with two interfaces and its own orientation of the contact, which takes the strain. The learned potential PET-MAD chose each cell's endings and arrangement. Our DFT code then relaxed all but the semiconductor's middle in r²SCAN (PAW, 480 eV). A barrier joins r²SCAN's Fermi level to the bulk's HSE06 band edges through the electrostatic potential in that middle, with spin–orbit coupling in the valence edge. It and the interface energy are means of the cell's two interfaces. The interface energy is against the bulk semiconductor and the strained contact, whose strain energy is the learned potential's, at the chemical potentials given, which are in the middle of any range that is left free, and against the pure element for any added atoms. That with no reservoir has each cell at the potentials that favour it least, of those that the two crystals allow. A relaxation has settled once its forces are under 0.12 eV/Å and the next step promises under 0.03 eV, or once they are under 0.35 eV/Å and two steps have gained under 0.03 eV.", "check_against_measurements": {"summary": "This method failed its comparison with measurements on such contacts. Against published hole barriers of 38 contacts on bare or terminated diamond, it was 0.62 eV off (root mean square), and 0.31 eV too high on average. The difference between two contacts or terminations was 0.66 eV off, which ties with the 0.67 eV of predicting none. Compounds and interface energies are unchecked. That comparison came before terminated faces were made to keep their order, and a rerun of most of those cases was no better. The calculated gap is 5.30 eV, against a measured 5.47 (as quoted by Baumann and Nemanich, Journal of Applied Physics 83, 2072, 1998). So these values are this method's, and aren't known to be a real contact's.", "properties": {}}, "notes": ["every interface is clean and at 0 K; the search lets the outer 3 to 4 Å of each crystal mix, which for a reactive metal can take up most or all of the contact, as that may be only 11 Å thick", "the search is short and can miss the lowest arrangement, and the barriers have no image lowering or band bending", "the k-mesh is shifted to leave out the zone's centre, so states at a band's very edge aren't sampled; a negative barrier means that the Fermi level lies in the band, and its size is rough", "VASP supplied the band edges' small steps from the k-mesh to the true extrema, and the spin–orbit shift"], "caution": "Some of these results are doubtful; see the notes after them.", "electron_barrier_eV": 4.67, "hole_barrier_eV": 0.62, "hse06_band_gap_eV": 5.3, "interface_energy_J_per_m2": 3.59, "interface_energy_with_no_reservoir_J_per_m2": 3.63, "values_are": "means over the cells", "cells_without_a_result": 0, "barrier_standard_error_eV": 0.1, "barrier_standard_error_is": "from the 0.14 eV by which such a contact's cells usually scatter", "chemical_potentials_against_the_elements_eV": {"C": 0.0, "Ni": -0.19, "Ge": -0.39}, "cells": [{"contact_face": "(001)", "contact_strains_percent": [-0.3, -1.2], "area_angstrom2": 38.0, "formula": "C132Ge16Ni34", "electron_barrier_eV": 4.58, "hole_barrier_eV": 0.72, "interface_energy_J_per_m2": 3.59, "k_mesh": [6, 4, 1], "largest_force_eV_per_angstrom": 0.31, "relaxation_settled": true, "thickest_mixed_layer_angstrom": 0.0, "contact_atoms": 50, "contact_atoms_over_3.6_angstrom_from_the_semiconductors": 36, "structure_from_the_learned_potential": {"lattice_angstrom": [[5.035, 0.0, 0.0], [0.0, 7.553, 0.0], [-2.507, 1.256, 35.456]], "species": ["Ge", "Ge", "Ni", "Ni", "Ge", "Ni", "Ge", "Ni", "Ni", "Ni", "Ni", "C", "C", "C", "C", "C", "C", "C", "C", "C", "C", "C", "C", "C", "C", "C", "C", "C", "C", "C", "C", "C", "C", "C", "C", "C", "C", "C", "C", "C", "C", "C", "C", "C", "C", "C", "C", "C", "C", "C", "C", "C", "C", "C", "C", "C", "C", "C", "C", "C", "C", "C", "C", "C", "C", "C", "C", "C", "C", "C", "C", "C", "C", "C", "C", "C", "C", "C", "C", "C", "C", "C", "C", "C", "C", "C", "C", "C", "C", "C", "C", "C", "C", "C", "C", "C", "C", "C", "C", "C", "C", "C", "C", "C", "C", "C", "C", "C", "C", "C", "C", "C", "C", "C", "C", "C", "C", "C", "C", "C", "C", "C", "C", "C", "C", "C", "C", "C", "C", "C", "C", "C", "C", "C", "C", "C", "C", "C", "C", "C", "C", "C", "C", "Ni", "Ni", "Ni", "Ni", "Ge", "Ni", "Ge", "Ni", "Ni", "Ge", "Ge", "Ni", "Ni", "Ni", "Ni", "Ge", "Ge", "Ni", "Ni", "Ni", "Ni", "Ge", "Ge", "Ni", "Ni", "Ni", "Ni", "Ge", "Ge", "Ni", "Ni", "Ni", "Ni", "Ge", "Ge", "Ni", "Ni", "Ni", "Ni"], "cartesian_positions_angstrom": [[3.874, 5.66, -12.491], [3.874, 1.888, -12.492], [1.241, 2.204, -12.372], [1.24, 5.338, -12.369], [1.269, 7.548, -11.636], [3.815, 3.773, -10.817], [1.483, 3.77, -10.636], [5.018, 1.445, -10.353], [5.026, 6.1, -10.348], [2.534, 1.451, -10.3], [2.543, 6.096, -10.301], [3.816, 1.266, -8.889], [1.211, 1.273, -8.882], [3.825, 6.283, -8.884], [1.229, 6.278, -8.884], [4.222, 3.777, -8.843], [0.807, 3.775, -8.774], [1.26, 7.552, -8.051], [3.79, 7.555, -8.046], [3.823, 2.514, -8.025], [3.823, 5.033, -8.024], [1.205, 5.04, -8.002], [1.207, 2.51, -8.001], [2.514, 2.542, -7.152], [2.518, 5.004, -7.148], [2.525, -0.002, -7.142], [5.045, 7.553, -7.117], [5.025, 5.068, -7.06], [5.029, 2.478, -7.056], [2.519, 6.289, -6.253], [2.523, 1.264, -6.252], [2.517, 3.77, -6.236], [5.035, 1.235, -6.208], [5.033, 3.776, -6.207], [5.034, 6.305, -6.209], [1.259, 3.775, -5.337], [3.771, 1.253, -5.336], [1.262, 6.293, -5.337], [3.772, 6.297, -5.34], [1.266, 1.249, -5.34], [3.772, 3.772, -5.337], [1.262, 5.033, -4.446], [3.772, 5.032, -4.45], [1.264, 2.513, -4.449], [3.772, 2.516, -4.446], [1.266, -0.004, -4.447], [3.77, -0.004, -4.448], [2.518, 0.0, -3.561], [2.518, 2.518, -3.561], [2.518, 5.036, -3.561], [0.0, 0.0, -3.561], [0.0, 2.518, -3.561], [0.0, 5.036, -3.561], [2.518, 1.259, -2.67], [2.518, 3.777, -2.67], [2.518, 6.294, -2.67], [0.0, 1.259, -2.67], [0.0, 3.777, -2.67], [5.036, 6.294, -2.67], [3.777, 6.294, -1.78], [3.777, 1.259, -1.78], [3.777, 3.777, -1.78], [1.259, 6.294, -1.78], [1.259, 1.259, -1.78], [1.259, 3.777, -1.78], [3.777, 7.553, -0.89], [3.777, 2.518, -0.89], [3.777, 5.036, -0.89], [1.259, 7.553, -0.89], [1.259, 2.518, -0.89], [1.259, 5.036, -0.89], [0.0, 5.036, 0.0], [0.0, 0.0, 0.0], [0.0, 2.518, 0.0], [2.518, 5.036, 0.0], [2.518, 0.0, 0.0], [2.518, 2.518, 0.0], [0.0, 6.294, 0.89], [0.0, 1.259, 0.89], [0.0, 3.777, 0.89], [2.518, 6.294, 0.89], [2.518, 1.259, 0.89], [2.518, 3.777, 0.89], [1.259, 3.777, 1.78], [1.259, 6.294, 1.78], [1.259, 1.259, 1.78], [3.777, 3.777, 1.78], [3.777, 6.294, 1.78], [3.777, 1.259, 1.78], [1.259, 5.036, 2.67], [1.259, 7.553, 2.67], [1.259, 2.518, 2.67], [3.777, 5.036, 2.67], [3.777, 7.553, 2.67], [3.777, 2.518, 2.67], [2.518, 2.518, 3.561], [2.518, 5.036, 3.561], [2.518, 0.0, 3.561], [5.036, 2.518, 3.561], [5.036, 5.036, 3.561], [5.036, 0.0, 3.561], [2.513, 1.261, 4.449], [2.526, 3.778, 4.453], [2.518, 6.292, 4.452], [5.035, 6.296, 4.45], [5.03, 3.775, 4.455], [0.001, 1.257, 4.459], [3.765, 1.253, 5.341], [1.265, 3.77, 5.339], [1.27, 1.26, 5.349], [1.26, 6.293, 5.337], [3.773, 3.775, 5.355], [3.774, 6.301, 5.342], [1.266, 2.517, 6.238], [3.765, 5.04, 6.229], [1.266, -0.001, 6.228], [3.771, 0.004, 6.233], [1.263, 5.031, 6.222], [3.768, 2.508, 6.232], [-0.004, 2.496, 7.096], [5.035, 0.005, 7.102], [5.031, 5.032, 7.095], [2.512, 5.036, 7.136], [2.521, 2.527, 7.148], [2.52, 7.551, 7.148], [-0.006, 3.731, 7.948], [5.023, 6.324, 7.96], [5.04, 1.256, 8.009], [2.518, 1.265, 8.037], [2.519, 6.271, 8.046], [2.514, 3.802, 8.045], [1.205, 6.294, 8.899], [1.204, 3.77, 8.894], [3.822, 3.774, 8.916], [3.818, 6.293, 8.924], [1.254, 1.259, 8.944], [3.79, 1.251, 8.932], [0.811, 5.028, 9.673], [4.225, 5.035, 9.736], [1.213, 2.533, 9.772], [3.811, 7.545, 9.779], [1.207, 7.537, 9.772], [3.818, 2.517, 9.771], [2.53, 7.352, 11.192], [2.536, 2.711, 11.191], [5.016, 2.709, 11.241], [5.013, 7.355, 11.243], [1.48, 5.029, 11.527], [3.81, 5.034, 11.71], [1.261, 1.254, 12.521], [1.241, 6.596, 13.26], [1.242, 3.464, 13.261], [3.874, 3.147, 13.38], [3.872, 6.917, 13.381], [2.713, 1.256, 14.371], [2.8, 5.032, 14.394], [0.172, 1.256, 14.705], [0.176, 5.032, 14.859], [1.464, 6.923, 15.595], [1.464, 3.139, 15.597], [3.848, 6.936, 15.848], [3.847, 3.128, 15.849], [2.105, 1.254, 16.843], [2.106, 5.032, 16.841], [4.455, 1.254, 17.142], [4.43, 5.032, 17.152], [0.685, 6.919, 17.936], [0.684, 3.142, 17.936], [3.202, 6.918, 18.413], [3.202, 3.142, 18.412], [1.94, 1.253, 19.205], [1.915, 5.03, 19.196], [4.626, 1.252, 19.504], [4.627, 5.03, 19.506], [1.338, 6.933, 20.5], [1.338, 3.127, 20.498], [3.99, 6.921, 20.751], [3.99, 3.138, 20.748], [2.703, 1.252, 21.637], [2.702, 5.029, 21.488], [0.21, 1.254, 21.97], [0.292, 5.03, 21.953]]}, "structure_relaxed_in_r2scan": {"lattice_angstrom": [[5.035, 0.0, 0.0], [0.0, 7.553, 0.0], [-2.509, 1.258, 35.474]], "species": ["Ge", "Ge", "Ni", "Ni", "Ge", "Ni", "Ge", "Ni", "Ni", "Ni", "Ni", "C", "C", "C", "C", "C", "C", "C", "C", "C", "C", "C", "C", "C", "C", "C", "C", "C", "C", "C", "C", "C", "C", "C", "C", "C", "C", "C", "C", "C", "C", "C", "C", "C", "C", "C", "C", "C", "C", "C", "C", "C", "C", "C", "C", "C", "C", "C", "C", "C", "C", "C", "C", "C", "C", "C", "C", "C", "C", "C", "C", "C", "C", "C", "C", "C", "C", "C", "C", "C", "C", "C", "C", "C", "C", "C", "C", "C", "C", "C", "C", "C", "C", "C", "C", "C", "C", "C", "C", "C", "C", "C", "C", "C", "C", "C", "C", "C", "C", "C", "C", "C", "C", "C", "C", "C", "C", "C", "C", "C", "C", "C", "C", "C", "C", "C", "C", "C", "C", "C", "C", "C", "C", "C", "C", "C", "C", "C", "C", "C", "C", "C", "C", "Ni", "Ni", "Ni", "Ni", "Ge", "Ni", "Ge", "Ni", "Ni", "Ge", "Ge", "Ni", "Ni", "Ni", "Ni", "Ge", "Ge", "Ni", "Ni", "Ni", "Ni", "Ge", "Ge", "Ni", "Ni", "Ni", "Ni", "Ge", "Ge", "Ni", "Ni", "Ni", "Ni", "Ge", "Ge", "Ni", "Ni", "Ni", "Ni"], "cartesian_positions_angstrom": [[3.879, 5.643, -12.498], [3.879, 1.912, -12.498], [1.221, 2.206, -12.371], [1.221, 5.349, -12.372], [1.246, 7.554, -11.616], [3.866, 3.778, -10.827], [1.563, 3.778, -10.625], [5.029, 1.47, -10.333], [5.029, 6.086, -10.334], [2.538, 1.475, -10.326], [2.539, 6.081, -10.327], [3.801, 1.268, -8.882], [1.239, 1.278, -8.872], [3.803, 6.289, -8.883], [1.24, 6.28, -8.875], [4.216, 3.776, -8.852], [0.823, 3.783, -8.793], [1.266, 7.555, -8.054], [3.783, 7.554, -8.053], [3.818, 2.518, -8.031], [3.825, 5.038, -8.032], [1.224, 5.045, -8.007], [1.221, 2.519, -8.01], [2.523, 2.548, -7.15], [2.528, 5.013, -7.152], [2.525, 0.006, -7.135], [5.038, 7.561, -7.124], [5.037, 5.072, -7.074], [5.034, 2.49, -7.078], [2.522, 6.294, -6.25], [2.52, 1.267, -6.245], [2.52, 3.782, -6.24], [5.033, 1.255, -6.219], [5.034, 3.78, -6.214], [5.037, 6.312, -6.221], [1.261, 3.782, -5.337], [3.776, 1.257, -5.338], [1.264, 6.303, -5.342], [3.778, 6.302, -5.342], [1.259, 1.261, -5.341], [3.777, 3.781, -5.336], [1.263, 5.043, -4.451], [3.773, 5.042, -4.45], [1.261, 2.522, -4.45], [3.774, 2.52, -4.45], [1.266, 0.005, -4.45], [3.769, 0.002, -4.449], [2.518, 0.0, -3.561], [2.518, 2.518, -3.561], [2.518, 5.036, -3.561], [0.0, 0.0, -3.561], [0.0, 2.518, -3.561], [0.0, 5.036, -3.561], [2.518, 1.259, -2.67], [2.518, 3.777, -2.67], [2.518, 6.294, -2.67], [0.0, 1.259, -2.67], [0.0, 3.777, -2.67], [5.036, 6.294, -2.67], [3.777, 6.294, -1.78], [3.777, 1.259, -1.78], [3.777, 3.777, -1.78], [1.259, 6.294, -1.78], [1.259, 1.259, -1.78], [1.259, 3.777, -1.78], [3.777, 7.553, -0.89], [3.777, 2.518, -0.89], [3.777, 5.036, -0.89], [1.259, 7.553, -0.89], [1.259, 2.518, -0.89], [1.259, 5.036, -0.89], [0.0, 5.036, 0.0], [0.0, 0.0, 0.0], [0.0, 2.518, 0.0], [2.518, 5.036, 0.0], [2.518, 0.0, 0.0], [2.518, 2.518, 0.0], [0.0, 6.294, 0.89], [0.0, 1.259, 0.89], [0.0, 3.777, 0.89], [2.518, 6.294, 0.89], [2.518, 1.259, 0.89], [2.518, 3.777, 0.89], [1.259, 3.777, 1.78], [1.259, 6.294, 1.78], [1.259, 1.259, 1.78], [3.777, 3.777, 1.78], [3.777, 6.294, 1.78], [3.777, 1.259, 1.78], [1.259, 5.036, 2.67], [1.259, 7.553, 2.67], [1.259, 2.518, 2.67], [3.777, 5.036, 2.67], [3.777, 7.553, 2.67], [3.777, 2.518, 2.67], [2.518, 2.518, 3.561], [2.518, 5.036, 3.561], [2.518, 0.0, 3.561], [5.036, 2.518, 3.561], [5.036, 5.036, 3.561], [5.036, 0.0, 3.561], [2.52, 1.259, 4.447], [2.52, 3.776, 4.449], [2.519, 6.295, 4.449], [5.035, 6.295, 4.452], [5.036, 3.775, 4.452], [-0.001, 1.259, 4.452], [3.769, 1.26, 5.341], [1.264, 3.776, 5.342], [1.268, 1.252, 5.338], [1.263, 6.301, 5.34], [3.774, 3.775, 5.342], [3.773, 6.298, 5.342], [1.264, 2.51, 6.226], [3.775, 5.036, 6.228], [1.263, 0.003, 6.239], [3.771, 0.006, 6.233], [1.262, 5.04, 6.226], [3.774, 2.513, 6.232], [0.002, 2.508, 7.104], [5.031, 0.018, 7.109], [5.036, 5.037, 7.1], [2.519, 5.034, 7.131], [2.518, 2.528, 7.139], [2.521, 7.553, 7.147], [-0.003, 3.745, 7.96], [5.032, 6.33, 7.957], [5.036, 1.265, 8.012], [2.524, 1.266, 8.03], [2.518, 6.266, 8.042], [2.524, 3.805, 8.047], [1.213, 6.3, 8.897], [1.216, 3.774, 8.896], [3.824, 3.777, 8.922], [3.82, 6.3, 8.914], [1.262, 1.26, 8.944], [3.784, 1.258, 8.944], [0.823, 5.036, 9.684], [4.215, 5.041, 9.738], [1.239, 2.536, 9.762], [3.802, 7.545, 9.773], [1.239, 7.537, 9.764], [3.802, 2.526, 9.771], [2.538, 7.339, 11.216], [2.538, 2.734, 11.215], [5.029, 2.729, 11.222], [5.029, 7.344, 11.223], [1.561, 5.036, 11.516], [3.864, 5.036, 11.714], [1.247, 1.26, 12.504], [1.223, 6.608, 13.261], [1.223, 3.463, 13.261], [3.882, 3.171, 13.386], [3.881, 6.901, 13.387], [2.725, 1.259, 14.318], [2.783, 5.036, 14.394], [0.182, 1.259, 14.717], [0.169, 5.036, 14.914], [1.464, 6.926, 15.589], [1.464, 3.145, 15.589], [3.845, 6.956, 15.867], [3.846, 3.115, 15.867], [2.098, 1.259, 16.817], [2.085, 5.036, 16.846], [4.43, 1.259, 17.18], [4.395, 5.035, 17.17], [0.662, 6.926, 17.9], [0.662, 3.145, 17.9], [3.18, 6.926, 18.463], [3.18, 3.145, 18.463], [1.913, 1.259, 19.183], [1.878, 5.035, 19.194], [4.617, 1.259, 19.546], [4.604, 5.035, 19.516], [1.332, 6.955, 20.496], [1.332, 3.115, 20.496], [3.986, 6.926, 20.774], [3.986, 3.145, 20.774], [2.705, 1.259, 21.645], [2.691, 5.035, 21.45], [0.214, 1.259, 22.044], [0.27, 5.035, 21.969]]}}, {"contact_face": "(010)", "contact_strains_percent": [5.1, -1.2], "area_angstrom2": 38.0, "formula": "C120Ge14Ni28", "electron_barrier_eV": 4.77, "hole_barrier_eV": 0.53, "interface_energy_J_per_m2": 3.59, "k_mesh": [6, 4, 1], "largest_force_eV_per_angstrom": 0.29, "relaxation_settled": true, "thickest_mixed_layer_angstrom": 0.0, "contact_atoms": 42, "contact_atoms_over_3.6_angstrom_from_the_semiconductors": 30, "structure_from_the_learned_potential": {"lattice_angstrom": [[5.035, 0.0, 0.0], [0.0, 7.553, 0.0], [-1.253, 0.046, 31.512]], "species": ["Ni", "Ge", "Ge", "Ni", "Ni", "Ni", "Ni", "Ni", "Ge", "Ge", "Ni", "Ni", "C", "C", "C", "C", "C", "C", "C", "C", "C", "C", "C", "C", "C", "C", "C", "C", "C", "C", "C", "C", "C", "C", "C", "C", "C", "C", "C", "C", "C", "C", "C", "C", "C", "C", "C", "C", "C", "C", "C", "C", "C", "C", "C", "C", "C", "C", "C", "C", "C", "C", "C", "C", "C", "C", "C", "C", "C", "C", "C", "C", "C", "C", "C", "C", "C", "C", "C", "C", "C", "C", "C", "C", "C", "C", "C", "C", "C", "C", "C", "C", "C", "C", "C", "C", "C", "C", "C", "C", "C", "C", "C", "C", "C", "C", "C", "C", "C", "C", "C", "C", "C", "C", "C", "C", "C", "C", "C", "C", "C", "C", "C", "C", "C", "C", "C", "C", "C", "C", "C", "C", "Ni", "Ni", "Ge", "Ge", "Ni", "Ni", "Ni", "Ni", "Ni", "Ge", "Ge", "Ni", "Ni", "Ge", "Ni", "Ni", "Ni", "Ge", "Ni", "Ni", "Ge", "Ni", "Ge", "Ni", "Ni", "Ge", "Ni", "Ni", "Ni", "Ge"], "cartesian_positions_angstrom": [[2.463, 2.298, -12.6], [1.59, 7.23, -12.494], [4.136, 5.319, -12.488], [1.759, 4.862, -12.466], [4.258, 0.173, -12.471], [4.986, 2.719, -12.459], [1.217, 1.125, -10.743], [3.617, 3.923, -10.713], [1.339, 3.506, -10.655], [3.604, 1.449, -10.652], [0.031, 6.307, -10.423], [2.552, 6.3, -10.314], [1.192, 6.286, -8.919], [3.853, 6.302, -8.914], [4.196, 3.774, -8.841], [0.806, 1.251, -8.836], [0.781, 3.767, -8.799], [4.226, 1.269, -8.793], [1.194, 5.036, -8.046], [3.83, 5.04, -8.041], [1.2, 7.545, -8.04], [3.835, 7.548, -8.034], [1.16, 2.506, -8.008], [3.868, 2.526, -7.997], [2.515, 2.522, -7.196], [2.507, 5.007, -7.187], [2.514, 0.023, -7.179], [5.028, 5.07, -7.069], [-0.0, 7.516, -7.06], [5.037, 2.518, -7.012], [2.519, 6.29, -6.282], [2.513, 3.77, -6.268], [2.517, 1.265, -6.271], [5.035, 3.79, -6.19], [5.037, 1.248, -6.186], [5.034, 6.288, -6.19], [1.265, 3.779, -5.342], [3.766, 1.256, -5.34], [3.761, 6.294, -5.347], [1.27, 6.294, -5.342], [3.764, 3.783, -5.337], [1.272, 1.257, -5.341], [3.769, 5.046, -4.452], [3.757, -0.006, -4.455], [1.269, 5.033, -4.454], [1.278, 0.001, -4.454], [1.266, 2.518, -4.451], [3.771, 2.518, -4.448], [2.518, 0.0, -3.561], [2.518, 2.518, -3.561], [2.518, 5.036, -3.561], [0.0, 0.0, -3.561], [0.0, 2.518, -3.561], [0.0, 5.036, -3.561], [2.518, 1.259, -2.67], [2.518, 3.777, -2.67], [2.518, 6.294, -2.67], [0.0, 1.259, -2.67], [0.0, 3.777, -2.67], [5.036, 6.294, -2.67], [3.777, 6.294, -1.78], [3.777, 1.259, -1.78], [3.777, 3.777, -1.78], [1.259, 6.294, -1.78], [1.259, 1.259, -1.78], [1.259, 3.777, -1.78], [3.777, 7.553, -0.89], [3.777, 2.518, -0.89], [3.777, 5.036, -0.89], [1.259, 7.553, -0.89], [1.259, 2.518, -0.89], [1.259, 5.036, -0.89], [0.0, 5.036, 0.0], [0.0, 0.0, 0.0], [0.0, 2.518, 0.0], [2.518, 5.036, 0.0], [2.518, 0.0, 0.0], [2.518, 2.518, 0.0], [0.0, 6.294, 0.89], [0.0, 1.259, 0.89], [0.0, 3.777, 0.89], [2.518, 6.294, 0.89], [2.518, 1.259, 0.89], [2.518, 3.777, 0.89], [1.259, 3.777, 1.78], [1.259, 6.294, 1.78], [1.259, 1.259, 1.78], [3.777, 3.777, 1.78], [3.777, 6.294, 1.78], [3.777, 1.259, 1.78], [1.259, 5.036, 2.67], [1.259, 7.553, 2.67], [1.259, 2.518, 2.67], [3.777, 5.036, 2.67], [3.777, 7.553, 2.67], [3.777, 2.518, 2.67], [2.518, 2.518, 3.561], [2.518, 5.036, 3.561], [2.518, 0.0, 3.561], [5.036, 2.518, 3.561], [5.036, 5.036, 3.561], [5.036, 0.0, 3.561], [5.028, 6.292, 4.45], [2.519, 1.258, 4.444], [5.023, 1.255, 4.451], [5.03, 3.785, 4.449], [2.523, 3.776, 4.444], [2.527, 6.293, 4.445], [1.253, 1.247, 5.299], [1.257, 3.782, 5.297], [1.258, 6.299, 5.3], [3.777, 3.769, 5.376], [3.778, 6.293, 5.386], [3.771, 1.265, 5.375], [1.252, 2.515, 6.118], [1.253, 7.517, 6.169], [1.266, 5.075, 6.17], [3.779, 5.016, 6.29], [3.775, 0.023, 6.289], [3.772, 2.511, 6.299], [0.084, 2.511, 7.102], [2.419, 2.52, 7.109], [0.06, 5.044, 7.138], [0.058, 7.543, 7.144], [2.458, 7.548, 7.15], [2.467, 5.04, 7.151], [0.449, 3.769, 7.894], [2.041, 1.266, 7.897], [0.42, 1.257, 7.937], [2.067, 3.775, 7.933], [0.088, 6.285, 8.018], [2.459, 6.299, 8.022], [3.819, 6.28, 9.418], [1.299, 6.281, 9.529], [4.868, 3.573, 9.75], [2.604, 1.522, 9.752], [4.883, 1.101, 9.809], [2.481, 3.908, 9.842], [1.216, 2.312, 11.554], [0.484, 4.851, 11.57], [3.021, 0.164, 11.564], [0.364, 7.26, 11.589], [2.849, 5.35, 11.594], [3.728, 2.725, 11.699], [4.191, 6.051, 13.455], [2.461, 1.499, 13.442], [4.842, 1.104, 13.444], [2.314, 3.959, 13.456], [1.677, 6.576, 13.471], [5.01, 3.559, 13.467], [1.188, 2.306, 15.303], [3.704, 2.77, 15.308], [2.911, 5.286, 15.305], [3.09, 0.178, 15.301], [0.393, 7.337, 15.306], [0.573, 4.894, 15.312], [4.195, 6.05, 17.141], [2.494, 1.513, 17.144], [4.834, 1.112, 17.153], [2.324, 3.969, 17.168], [1.675, 6.574, 17.155], [4.98, 3.572, 17.17]]}, "structure_relaxed_in_r2scan": {"lattice_angstrom": [[5.035, 0.0, 0.0], [0.0, 7.553, 0.0], [-1.267, 0.08, 31.539]], "species": ["Ni", "Ge", "Ge", "Ni", "Ni", "Ni", "Ni", "Ni", "Ge", "Ge", "Ni", "Ni", "C", "C", "C", "C", "C", "C", "C", "C", "C", "C", "C", "C", "C", "C", "C", "C", "C", "C", "C", "C", "C", "C", "C", "C", "C", "C", "C", "C", "C", "C", "C", "C", "C", "C", "C", "C", "C", "C", "C", "C", "C", "C", "C", "C", "C", "C", "C", "C", "C", "C", "C", "C", "C", "C", "C", "C", "C", "C", "C", "C", "C", "C", "C", "C", "C", "C", "C", "C", "C", "C", "C", "C", "C", "C", "C", "C", "C", "C", "C", "C", "C", "C", "C", "C", "C", "C", "C", "C", "C", "C", "C", "C", "C", "C", "C", "C", "C", "C", "C", "C", "C", "C", "C", "C", "C", "C", "C", "C", "C", "C", "C", "C", "C", "C", "C", "C", "C", "C", "C", "C", "Ni", "Ni", "Ge", "Ge", "Ni", "Ni", "Ni", "Ni", "Ni", "Ge", "Ge", "Ni", "Ni", "Ge", "Ni", "Ni", "Ni", "Ge", "Ni", "Ni", "Ge", "Ni", "Ge", "Ni", "Ni", "Ge", "Ni", "Ni", "Ni", "Ge"], "cartesian_positions_angstrom": [[2.49, 2.254, -12.623], [1.587, 7.186, -12.466], [4.166, 5.34, -12.455], [1.803, 4.82, -12.495], [4.271, 0.189, -12.461], [5.02, 2.722, -12.474], [1.188, 1.13, -10.745], [3.682, 3.891, -10.715], [1.391, 3.511, -10.633], [3.565, 1.442, -10.62], [0.04, 6.336, -10.427], [2.561, 6.3, -10.369], [1.226, 6.288, -8.911], [3.832, 6.303, -8.906], [4.202, 3.771, -8.824], [0.82, 1.261, -8.826], [0.802, 3.764, -8.79], [4.225, 1.261, -8.782], [1.212, 5.04, -8.046], [3.823, 5.047, -8.044], [1.211, 7.54, -8.042], [3.829, 7.544, -8.03], [1.166, 2.512, -7.995], [3.861, 2.517, -7.999], [2.518, 2.519, -7.197], [2.517, 5.013, -7.185], [2.516, 0.022, -7.18], [5.035, 5.071, -7.078], [0.004, 7.514, -7.067], [5.03, 2.52, -7.013], [2.511, 6.293, -6.278], [2.521, 3.774, -6.272], [2.516, 1.264, -6.271], [5.039, 3.794, -6.19], [5.041, 1.245, -6.19], [5.032, 6.288, -6.192], [1.274, 3.784, -5.341], [3.768, 1.256, -5.344], [3.758, 6.296, -5.338], [1.267, 6.291, -5.336], [3.769, 3.779, -5.34], [1.272, 1.254, -5.334], [3.766, 5.035, -4.45], [3.766, 0.004, -4.45], [1.268, 5.034, -4.447], [1.269, -0.003, -4.447], [1.266, 2.521, -4.452], [3.77, 2.516, -4.452], [2.518, 0.0, -3.561], [2.518, 2.518, -3.561], [2.518, 5.036, -3.561], [0.0, 0.0, -3.561], [0.0, 2.518, -3.561], [0.0, 5.036, -3.561], [2.518, 1.259, -2.67], [2.518, 3.777, -2.67], [2.518, 6.294, -2.67], [0.0, 1.259, -2.67], [0.0, 3.777, -2.67], [5.036, 6.294, -2.67], [3.777, 6.294, -1.78], [3.777, 1.259, -1.78], [3.777, 3.777, -1.78], [1.259, 6.294, -1.78], [1.259, 1.259, -1.78], [1.259, 3.777, -1.78], [3.777, 7.553, -0.89], [3.777, 2.518, -0.89], [3.777, 5.036, -0.89], [1.259, 7.553, -0.89], [1.259, 2.518, -0.89], [1.259, 5.036, -0.89], [0.0, 5.036, 0.0], [0.0, 0.0, 0.0], [0.0, 2.518, 0.0], [2.518, 5.036, 0.0], [2.518, 0.0, 0.0], [2.518, 2.518, 0.0], [0.0, 6.294, 0.89], [0.0, 1.259, 0.89], [0.0, 3.777, 0.89], [2.518, 6.294, 0.89], [2.518, 1.259, 0.89], [2.518, 3.777, 0.89], [1.259, 3.777, 1.78], [1.259, 6.294, 1.78], [1.259, 1.259, 1.78], [3.777, 3.777, 1.78], [3.777, 6.294, 1.78], [3.777, 1.259, 1.78], [1.259, 5.036, 2.67], [1.259, 7.553, 2.67], [1.259, 2.518, 2.67], [3.777, 5.036, 2.67], [3.777, 7.553, 2.67], [3.777, 2.518, 2.67], [2.518, 2.518, 3.561], [2.518, 5.036, 3.561], [2.518, 0.0, 3.561], [5.036, 2.518, 3.561], [5.036, 5.036, 3.561], [5.036, 0.0, 3.561], [5.018, 6.294, 4.451], [2.526, 1.254, 4.453], [5.025, 1.255, 4.452], [5.032, 3.781, 4.45], [2.525, 3.78, 4.451], [2.521, 6.294, 4.452], [1.257, 1.239, 5.307], [1.26, 3.787, 5.308], [1.252, 6.296, 5.305], [3.778, 3.771, 5.378], [3.77, 6.291, 5.388], [3.776, 1.269, 5.385], [1.256, 2.513, 6.13], [1.262, 7.512, 6.191], [1.265, 5.074, 6.184], [3.771, 5.01, 6.292], [3.778, 0.023, 6.29], [3.772, 2.523, 6.315], [0.084, 2.513, 7.113], [2.421, 2.518, 7.12], [0.051, 5.045, 7.144], [0.048, 7.543, 7.155], [2.474, 7.544, 7.159], [2.47, 5.043, 7.16], [0.441, 3.771, 7.897], [2.061, 1.263, 7.911], [0.425, 1.262, 7.943], [2.072, 3.772, 7.944], [0.051, 6.287, 8.02], [2.481, 6.297, 8.026], [3.817, 6.288, 9.485], [1.295, 6.252, 9.543], [4.819, 3.592, 9.736], [2.645, 1.521, 9.752], [4.938, 1.143, 9.832], [2.441, 3.903, 9.862], [1.239, 2.31, 11.592], [0.491, 4.842, 11.579], [3.056, 0.212, 11.612], [0.382, 7.244, 11.571], [2.842, 5.4, 11.582], [3.744, 2.777, 11.739], [4.204, 6.022, 13.47], [2.492, 1.546, 13.465], [4.872, 1.091, 13.441], [2.327, 4.019, 13.461], [1.686, 6.644, 13.485], [5.048, 3.563, 13.486], [1.192, 2.251, 15.333], [3.71, 2.858, 15.323], [2.891, 5.336, 15.328], [3.101, 0.233, 15.316], [0.373, 7.327, 15.328], [0.584, 4.876, 15.34], [4.203, 6.019, 17.17], [2.529, 1.547, 17.17], [4.842, 1.091, 17.194], [2.353, 4.019, 17.214], [1.685, 6.64, 17.187], [5.008, 3.565, 17.192]]}}], "notes_on_the_results": {"notes": ["at hole barriers under 0.59 eV the Fermi level is inside r²SCAN's own valence band, whose holes may hold the barrier up", "the search could add or remove atoms at the chemical potentials given, as if from a reservoir, and the interface energy includes what that gained; had the two crystals been their only source, with pure elements left over, the same cells would give 3.63 J/m², or less if those elements reacted in turn"]}, "run_times": ["structure search with the learned potential PET-MAD, 2 runs (162 to 182 atoms): 1,237 to 1,572 s each on 16 vCPUs (AMD EPYC).", "r²SCAN relaxation in our DFT code, 2 runs (162 to 182 atoms): 410 to 523 s each on 16 vCPUs (AMD EPYC).", "r²SCAN single point in our DFT code (182 atoms): 864 s on 16 vCPUs (AMD EPYC).", "r²SCAN single point in our DFT code (162 atoms): 141 s on 16 vCPUs (Intel Xeon)."]}